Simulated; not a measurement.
{"formula": "TiCu2P2", "space_group": "P6_3/mmc", "property": "orbital make-up of the electronic states", "method": {"name": "r²SCAN, with Löwdin's projections of the states", "program": "our DFT code", "known_error": "In our tests on 61 crystals, our DFT code and VASP agreed within 0.05 eV on a centre and 1 point on a share nine times in ten, but another choice of orbitals often changes a share by 10 to 60% of itself, and typically moves a centre by 0.1 eV, or by 0.3 for an early metal's d and 0.7 for a metal's p."}, "notes": ["Our DFT code projects the states on free atoms' orbitals, made orthogonal by Löwdin's method, and our own script averages over energy, so counts and shares are approximate.", "A shell's centre is the mean energy of the middle 80% of its filled states, over all its element's atoms, and its marks are the means around their 10% and 90% points. Its count includes its share of the bonds, so a formally empty shell has one too.", "Energies are from the Fermi level, and states are counted down to −12 eV, or −17 for Ti 3d and P 3p. A shell may have gaps between its marks, so its centre is a mean and needn't be a level. Weight in a distant band can pull a mark far out, and the centre too.", "Densities of states are of both spins, and are converged to about 5%, except beside narrow peaks and in dips. Those at the Fermi level are averaged over about 0.1 eV, so beside a steep edge they take in its tail.", "The rest of the states lies in shells that aren't named, such as most elements' outer s, or in no orbital, as between the atoms. Most metals' empty p shells aren't projected on, so their neighbours' counts and shares take in part of that weight."], "caution": "The crystal's structure or ground state is in some doubt; see the notes after the results.", "values": {"filled_shells": {"Ti 3d": {"electrons_per_atom": 3.0, "centre_eV": -2.51, "lower_mark_eV": -6.9, "upper_mark_eV": -0.3}, "Cu 3d": {"electrons_per_atom": 9.7, "centre_eV": -3.94, "lower_mark_eV": -5.5, "upper_mark_eV": -2.3}, "P 3p": {"electrons_per_atom": 4.1, "centre_eV": -4.55, "lower_mark_eV": -6.9, "upper_mark_eV": -1.3}}, "states_at_the_fermi_level_per_eV_per_atom": 0.38, "mean_states_per_eV_per_atom_in_ranges_from_the_fermi_level": {"−1.5 to 0 eV": 0.45, "−0.3 to 0 eV": 0.33, "0 to 0.3 eV": 0.48, "0 to 1.5 eV": 0.58}, "shares_at_the_fermi_level_percent": {"Ti 3d": 70, "P 3p": 15, "Cu 3d": 9, "the rest": 7}, "states_at_the_fermi_level_per_eV_per_atom_of_its_element": {"Ti 3d": 1.34, "Cu 3d": 0.083, "P 3p": 0.14}}, "structure": {"cell": {"a": 3.72, "c": 11.963}, "sites": [["Ti", "2b", 0, 0, 0.25], ["Cu", "4f", "1/3", "2/3", 0.0698], ["P", "4f", "1/3", "2/3", 0.6294]], "relaxed_in": "r²SCAN", "starting_structure": "a calculated one from the Open Quantum Materials Database"}, "ground_state": {"method": "r²SCAN", "program": "our DFT code", "energy_above_hull_meV_per_atom": 67, "magnetic_order": "antiferromagnetic", "kind_of_order_is_decided_in_this_method": false}, "notes_on_the_results": {"notes": ["Within 1.5 eV of the Fermi level the density of states, per eV and atom and averaged over about 0.1 eV, is highest (1.19) at +1.45 eV. Within 1.5 eV of the Fermi level it is lowest (0.18) at −0.45 eV.", "The remaining notes are on the crystal's structure and ground state.", "The crystal lies 67 meV per atom above another structure of this formula, one built by analogy with a form of HfCu₂P₂, in space group P-3m1.", "The magnetic order is undecided, since the lowest states are too close to rank with confidence. DFT often gives a metal weak moments that the real one lacks, so this one's may not be real."]}, "run_times": {"this_property": ["Our DFT code, r²SCAN single point with density of states (20 atoms, 363 k-points, 1,200-point k-mesh for the density of states, spin-polarised): 77 s on 16 vCPUs (Intel Xeon)."]}}